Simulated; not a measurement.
{"material": "CrSi on ZnO(000-1)", "family": "contacts to zinc oxide and gallium oxide", "design": {"semiconductor": "ZnO", "face": "(000-1)", "contact": "CrSi"}, "method": "Our DFT code. The contact is strained by up to 7% to fit the semiconductor's face, in up to eight orientations. For each, the learned potential PET-MAD searches where the two crystals end and how their outer atoms lie. Cells are ranked by its interface energy plus its energy for straining 1 nm of the contact. The lowest four, of those within 0.4 J/m² of the lowest, are relaxed in r²SCAN with PAW at 480 eV. Each alternates semiconductor and contact, with no vacuum and two interfaces, which are searched separately. Unless the face is polar, its barrier is the mean of the two. The electrostatic potential in the semiconductor's middle places the bulk's HSE06 band edges against r²SCAN's Fermi level, and the result is the mean over the cells. A cell's k-mesh is shifted to leave out the zone's centre and its other high-symmetry points, so that r²SCAN's narrow gap holds the Fermi level back less. VASP supplied the edges' small steps from the k-mesh to the true extrema, and the valence edge's rise by spin–orbit coupling.", "check_against_measurements": {"summary": "This method failed its comparison with measurements on such contacts. Against published electron barriers of 28 contacts on ZnO and β-Ga₂O₃, it was 0.57 eV off (root mean square), and 0.28 eV too low on average. The difference between two contacts was 0.75 eV off, which is worse than the 0.25 eV of predicting none, as it makes barriers vary with the metal far more than measured ones do. Compounds and interface energies are unchecked. That comparison came before the search was made to favour stoichiometric faces, and a rerun of most of its cases was still worse than predicting none. The calculated gaps of ZnO and β-Ga₂O₃ are only 2.50 and 4.19 eV, against a measured 3.35 (as quoted in Allen's thesis, University of Canterbury, 2008) and 4.88 (as quoted by Mock et al., Physical Review B 96, 245205, 2017), so hole barriers are probably too low. So these values are this method's, and aren't known to be a real contact's.", "properties": {}}, "no_result": "1 of its 1 cells gave no result, as their electrons didn't reach self-consistency, their distances or energies were impossible, or their runs were lost.", "run_times": ["structure search with the learned potential PET-MAD (116 atoms): 797 s on 16 vCPUs (AMD EPYC).", "r²SCAN relaxation in our DFT code (116 atoms): 4,745 s on 16 vCPUs (AMD EPYC).", "a step, with no result: 20,896 s on 16 vCPUs (AMD EPYC)."]}